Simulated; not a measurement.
{"formula": "Cs2CaSn2S4", "space_group": "C2/m", "property": "spin–orbit splittings at the band edges", "method": {"name": "r²SCAN with spin–orbit coupling", "program": "dft", "known_error": "In our tests on 11 semiconductors with no atom heavier than tellurium, r²SCAN's split-off energies were typically 5% under the measured ones (in Carrier and Wei, arXiv:cond-mat/0403409), while its gaps are usually too narrow, and its spin splittings have had only one test against measurement (Sakano et al., arXiv:1205.3005)."}, "notes": ["The bands, and so the gap, were made self-consistent with spin–orbit coupling, with no atom moved.", "The crystal has an inversion, which with time reversal keeps every level twofold, so no band's spins are split.", "Coordinates of k are in the reciprocal axes of the conventional cell.", "The remaining notes are on the crystal's structure and ground state.", "The gap in r²SCAN+rVV10 is typically 20 to 30% too narrow, by our tests."], "structure": {"cell": {"a": 18.223, "b": 3.964, "c": 8.429, "beta": 115.15}, "sites": [["Cs", "4i", 0.1231, 0, 0.6823], ["Ca", "2a", 0, 0, 0], ["Sn", "4i", 0.3286, 0, 0.6727], ["S", "4i", 0.1725, 0, 0.1265], ["S", "4i", 0.4771, 0, 0.7432]], "relaxed_in": "r²SCAN+rVV10", "starting_structure": "a calculated one from the Alexandria database"}, "values": {"r²SCAN_gap_without_the_coupling_eV": 1.28, "r²SCAN_gap_with_the_coupling_eV": 1.27, "valence_top_at": "Γ", "conduction_bottom_at": "zone-boundary point k = (1, 0, −0.5)", "valence_spin_splitting_meV": 0, "valence_spin_splitting_coefficient_α_eV_Å": 0, "conduction_spin_splitting_meV": 0, "conduction_spin_splitting_coefficient_α_eV_Å": 0}, "ground_state": {"method": "r²SCAN+rVV10", "program": "dft", "energy_above_hull_meV_per_atom": 26, "magnetic_order": "none"}, "notes_on_the_results": {"notes": ["Without the coupling, neither edge is a threefold level that lies clear of the other bands, so no split-off energy is given."]}, "run_times": {"this_property": ["r²SCAN single point, 2 runs (9 atoms): 8 s (36 k-points) and 9 s (160 k-points) on 4 vCPUs.", "r²SCAN single point with band energies, 2 runs (9 atoms, 36 k-points): 6 s (bands at 11 k-points) and 9 s (bands at 60 k-points) on 4 vCPUs (AMD EPYC).", "r²SCAN+SOC single point with band energies (9 atoms, 36 k-points, with a search for the band edges over many further k-points): 5 s on 16 vCPUs (AMD EPYC).", "Together these used 3.5 vCPU-minutes."]}}